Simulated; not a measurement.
{"formula": "Sc3Pd2Al7", "space_group": "R-3m", "property": "plasma frequency and Fermi velocity", "method": {"name": "r²SCAN", "program": "The DFT code and BoltzTraP2 26.3.1", "known_error": "In our tests on 28 metals, its plasma frequencies missed the measured ones by 13% in the median and were mostly too high, most of all in the magnets Fe and FeSn, at 1.7 and 2.6 times the measured."}, "notes": ["BoltzTraP2 interpolated the bands from 290 irreducible k-points. The sums over the Fermi surface are at 300 K, without spin–orbit coupling. The plasma frequency is Drude's, unscreened. All electrons are taken to have one mean free path λ, which isn't calculated. Correlations that make electrons heavier are left out."], "structure": {"cell": {"a": 5.325, "c": 25.335}, "sites": [["Sc", "3a", 0, 0, 0], ["Sc", "6c", 0, 0, 0.1449], ["Pd", "6c", 0, 0, 0.3349], ["Al", "3b", 0, 0, 0.5], ["Al", "18h", 0.1638, 0.8362, 0.2522]], "relaxed_in": "r²SCAN", "starting_structure": "a calculated one from the Alexandria database"}, "values": {"plasma_frequency_eV": 4.08, "rms_fermi_velocity_1e5_m_per_s": 4.89, "resistivity_times_mean_free_path_1e-16_ohm_m2": 15.2, "lowest_plasma_frequency_eV": 2.89, "highest_plasma_frequency_eV": 4.56, "resistivity_times_mean_free_path_along_best_axis_1e-16_ohm_m2": 12.4, "resistivity_times_mean_free_path_along_worst_axis_1e-16_ohm_m2": 28.3}, "ground_state": {"method": "r²SCAN", "program": "dft", "energy_above_hull_meV_per_atom": 25, "magnetic_order": "none"}, "notes_on_the_results": {"notes": ["The plasma frequency is 4.56 eV in the ab plane and 2.89 along c, with a root mean square of 4.08. On their own k-mesh, these sums have 0.46 states per eV and atom at the Fermi level.", "The resistivity times λ is 12.4 × 10⁻¹⁶ Ω m² in the ab plane and 28.3 along c, with a harmonic mean of 15.2."]}, "run_times": {"this_property": ["r²SCAN single point with band energies (12 atoms, 256 k-points, bands at 48 k-points): 16 s on 4 vCPUs (AMD EPYC).", "r²SCAN single point with band energies, 4 runs (12 atoms, 256 k-points): from 9 s (bands at 132 k-points) to 14 s (bands at 320 k-points) on 16 vCPUs (AMD EPYC), summing to 47 s.", "BoltzTraP2, band interpolation and Boltzmann transport, 3 runs (12 atoms, 5 bands): from 4 s (48 irreducible k-points) to 4 s (290 irreducible k-points) on 4 vCPUs (AMD EPYC), summing to 12 s.", "Together these used 14 vCPU-minutes."]}}